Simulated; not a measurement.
{"formula": "Bi6SeO12", "space_group": "R-3", "property": "infrared spectrum", "method": {"name": "r²SCAN, from the harmonic vibrations at Γ and the Born charges", "program": "dft", "known_error": "In our tests of r²SCAN on 200 measured infrared and Raman lines of 41 crystals, half of the frequencies were within 1.6% and nine in ten within 7%, soft ones worst, but no intensity was compared with a measurement."}, "notes": ["By symmetry, the optical modes are 9Ag + 9Eg, seen in Raman spectra alone; and 9Au + 9Eu, seen in infrared spectra alone.", "Only a few kinds of bond are examined in naming a mode's motion, so it may also stretch others.", "The lines are at their harmonic, transverse frequencies. Stability away from Γ wasn't calculated. Intensities are areas, averaged over directions and for a mole of the formula as it's written. A relative one has the largest as 100, and is null where symmetry forbids the line. Brackets give the direction of the field that is absorbed. Only the main shares of the kinetic energy are given.", "The values leave out spin–orbit coupling.", "The remaining notes are on the crystal's structure and ground state.", "With spin–orbit coupling a gap in r²SCAN is usually too narrow, so it needn't be nearer the real one than the gap without."], "caution": "Some of these results are doubtful; see the notes after them.", "values": {"infrared_active_lines": 18, "strongest_line_cm-1": 242, "its_intensity_km_per_mol": 3638, "total_intensity_km_per_mol": 20806, "highest_polar_longitudinal_frequency_cm-1": 651, "lines": [{"frequency_cm-1": 69, "symmetry": "Ag", "relative_intensity": null, "raman_active": true, "kinetic_energy": "Bi 97%"}, {"frequency_cm-1": 69, "symmetry": "Eg", "relative_intensity": null, "raman_active": true, "kinetic_energy": "Bi 94%"}, {"frequency_cm-1": 77, "symmetry": "Eu (⊥ c)", "relative_intensity": 4, "raman_active": false, "kinetic_energy": "Bi 79%"}, {"frequency_cm-1": 80, "symmetry": "Au (∥ c)", "relative_intensity": 0, "raman_active": false, "kinetic_energy": "Bi 98%"}, {"frequency_cm-1": 89, "symmetry": "Ag", "relative_intensity": null, "raman_active": true, "kinetic_energy": "Bi 97%"}, {"frequency_cm-1": 92, "symmetry": "Eg", "relative_intensity": null, "raman_active": true, "kinetic_energy": "Bi 96%"}, {"frequency_cm-1": 108, "symmetry": "Eu (⊥ c)", "relative_intensity": 27, "raman_active": false, "kinetic_energy": "O 56%, Bi 29%, Se 15%", "motion": "shifts SeO₆ groups"}, {"frequency_cm-1": 125, "symmetry": "Ag", "relative_intensity": null, "raman_active": true, "kinetic_energy": "O 97%", "motion": "turns SeO₆ groups"}, {"frequency_cm-1": 126, "symmetry": "Au (∥ c)", "relative_intensity": 53, "raman_active": false, "kinetic_energy": "O 51%, Bi 47%"}, {"frequency_cm-1": 136, "symmetry": "Eu (⊥ c)", "relative_intensity": 3, "raman_active": false, "kinetic_energy": "Bi 93%"}, {"frequency_cm-1": 140, "symmetry": "Eg", "relative_intensity": null, "raman_active": true, "kinetic_energy": "Bi 84%, O 16%"}, {"frequency_cm-1": 154, "symmetry": "Ag", "relative_intensity": null, "raman_active": true, "kinetic_energy": "Bi 97%"}, {"frequency_cm-1": 159, "symmetry": "Au (∥ c)", "relative_intensity": 31, "raman_active": false, "kinetic_energy": "Bi 57%, O 42%"}, {"frequency_cm-1": 191, "symmetry": "Eg", "relative_intensity": null, "raman_active": true, "kinetic_energy": "O 94%", "motion": "turns SeO₆ groups"}, {"frequency_cm-1": 210, "symmetry": "Au (∥ c)", "relative_intensity": 32, "raman_active": false, "kinetic_energy": "O 57%, Se 32%", "motion": "shifts SeO₆ groups"}, {"frequency_cm-1": 218, "symmetry": "Eg", "relative_intensity": null, "raman_active": true, "kinetic_energy": "O 89%"}, {"frequency_cm-1": 242, "symmetry": "Eu (⊥ c)", "relative_intensity": 100, "raman_active": false, "kinetic_energy": "O 91%"}, {"frequency_cm-1": 247, "symmetry": "Au (∥ c)", "relative_intensity": 6, "raman_active": false, "kinetic_energy": "O 98%", "motion": "bends SeO₆ groups"}, {"frequency_cm-1": 271, "symmetry": "Eg", "relative_intensity": null, "raman_active": true, "kinetic_energy": "O 92%", "motion": "stretches Bi–O"}, {"frequency_cm-1": 282, "symmetry": "Eu (⊥ c)", "relative_intensity": 8, "raman_active": false, "kinetic_energy": "O 95%", "motion": "stretches Bi–O"}, {"frequency_cm-1": 307, "symmetry": "Ag", "relative_intensity": null, "raman_active": true, "kinetic_energy": "O 98%", "motion": "stretches Bi–O"}, {"frequency_cm-1": 314, "symmetry": "Au (∥ c)", "relative_intensity": 59, "raman_active": false, "kinetic_energy": "O 62%, Se 36%"}, {"frequency_cm-1": 331, "symmetry": "Eu (⊥ c)", "relative_intensity": 13, "raman_active": false, "kinetic_energy": "O 89%", "motion": "bends SeO₆ groups"}, {"frequency_cm-1": 361, "symmetry": "Ag", "relative_intensity": null, "raman_active": true, "kinetic_energy": "O 99%"}, {"frequency_cm-1": 370, "symmetry": "Eu (⊥ c)", "relative_intensity": 90, "raman_active": false, "kinetic_energy": "Se 56%, O 42%"}, {"frequency_cm-1": 392, "symmetry": "Eg", "relative_intensity": null, "raman_active": true, "kinetic_energy": "O 100%", "motion": "bends SeO₆ groups"}, {"frequency_cm-1": 432, "symmetry": "Ag", "relative_intensity": null, "raman_active": true, "kinetic_energy": "O 100%", "motion": "bends SeO₆ groups"}, {"frequency_cm-1": 458, "symmetry": "Au (∥ c)", "relative_intensity": 4, "raman_active": false, "kinetic_energy": "O 80%, Se 19%", "motion": "bends SeO₆ groups"}, {"frequency_cm-1": 464, "symmetry": "Ag", "relative_intensity": null, "raman_active": true, "kinetic_energy": "O 98%", "motion": "stretches Bi–O"}, {"frequency_cm-1": 465, "symmetry": "Eg", "relative_intensity": null, "raman_active": true, "kinetic_energy": "O 100%", "motion": "stretches Se–O antisymmetrically"}, {"frequency_cm-1": 484, "symmetry": "Au (∥ c)", "relative_intensity": 6, "raman_active": false, "kinetic_energy": "O 99%", "motion": "stretches Bi–O"}, {"frequency_cm-1": 516, "symmetry": "Eu (⊥ c)", "relative_intensity": 28, "raman_active": false, "kinetic_energy": "O 99%", "motion": "stretches Bi–O"}, {"frequency_cm-1": 522, "symmetry": "Au (∥ c)", "relative_intensity": 26, "raman_active": false, "kinetic_energy": "O 96%", "motion": "stretches Se–O antisymmetrically"}, {"frequency_cm-1": 571, "symmetry": "Eu (⊥ c)", "relative_intensity": 82, "raman_active": false, "kinetic_energy": "O 98%", "motion": "stretches Bi–O"}, {"frequency_cm-1": 587, "symmetry": "Eg", "relative_intensity": null, "raman_active": true, "kinetic_energy": "O 98%", "motion": "stretches Bi–O"}, {"frequency_cm-1": 667, "symmetry": "Ag", "relative_intensity": null, "raman_active": true, "kinetic_energy": "O 99%", "motion": "stretches Se–O symmetrically"}]}, "structure": {"cell": {"a": 10.412, "c": 9.186}, "sites": [["Bi", "18f", 0.0471, 0.2372, 0.6597], ["Se", "3a", 0, 0, 0], ["O", "18f", 0.0363, 0.161, 0.8894], ["O", "18f", 0.0399, 0.203, 0.3922]], "relaxed_in": "r²SCAN", "starting_structure": "a calculated one from the Alexandria database"}, "ground_state": {"method": "r²SCAN", "program": "dft", "energy_above_hull_meV_per_atom": 103, "magnetic_order": "none"}, "notes_on_the_results": {"notes": ["The second strongest line, at 370 cm⁻¹, is 90% as strong as the strongest, so a small error could make them change places.", "The Born charges, as means over directions and each element's atoms, are 4.40 for Bi, 6.06 for Se and −2.71 for O. A line's dipole needn't follow from the mean Born charges, since their principal values run from −4.07 to −1.68 for O.", "The remaining notes are on the crystal's structure and ground state.", "Without spin–orbit coupling, a wide gap in r²SCAN of an oxide of Bi is typically within about 10% of the measured edge of absorption."]}, "run_times": {"this_property": ["r²SCAN DFPT Γ-point phonons, permittivity and Born charges with their ground state (19 atoms, 4×4×4 k-mesh, further k-points of its own for the field's response): 3.6 min on 4 vCPUs (Intel Xeon 6975P-C)."]}}